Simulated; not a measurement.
{"formula": "PbTiO3", "space_group": "P4mm", "property": "an insulator's quasiparticle gap, as photoemission measures it", "method": {"name": "G₀W₀, starting from the crystal as relaxed in r²SCAN", "program": "dft", "settings": {"start": "r²SCAN"}, "as_run": ["G₀W₀ from r²SCAN, by the DFT code, on the structure that r²SCAN relaxed in the DFT code, with the screening's full dependence on frequency and without spin–orbit coupling or phonons."], "by_quantity": ["band gap, least direct gap: G₀W₀ from r²SCAN"], "in_general": "One step of many-body perturbation theory corrects a starting functional's band edges for screened exchange and correlation. Excitons, phonons and spin–orbit coupling, which usually lower absorption edges, are left out. Started from r²SCAN it averaged 0.1 eV above 24 simple solids' measured gaps, and started from HSE06 0.3, scattering by 0.2. Those tests extrapolated the basis, where this calculation takes the DFT code's correction for it, and their errors needn't hold where compact d or f levels form a band edge. The DFT code calculates the quasiparticle levels. Our own scripts extrapolate them in k-points, apply the DFT code's correction for the incomplete basis, interpolate the corrections onto the crystal's denser bands, and for heavy atoms may estimate spin–orbit coupling from its effect in r²SCAN."}, "notes": ["G₀W₀ from r²SCAN, by the DFT code, on the structure that r²SCAN relaxed in the DFT code, with the screening's full dependence on frequency and without spin–orbit coupling or phonons."], "caution": "Some of these results are doubtful; see the notes after them.", "structure": {"cell": {"a": 3.842, "c": 4.486}, "sites": [["Pb", "1a", 0, 0, 0], ["Ti", "1b", 0.5, 0.5, 0.4515], ["O", "1b", 0.5, 0.5, 0.8397], ["O", "2c", 0.5, 0, 0.3486]], "relaxed_in": "r²SCAN", "starting_structure": "a measured one from the Crystallography Open Database"}, "values": {"band_gap_by_G₀W₀_from_r²SCAN_in_eV": 3.35, "least_direct_gap_by_G₀W₀_from_r²SCAN_in_eV": 4.33, "excess_of_the_least_direct_gap_over_the_band_gap_by_G₀W₀_from_r²SCAN_in_eV": 0.98}, "notes_on_the_results": {"notes": ["Band gap by G₀W₀: 3.35 eV, indirect, from X to Z. The least direct gap is 4.33 eV, at X.", "In r²SCAN, G₀W₀'s two edge states lie 2.15 eV apart. With bare exact exchange in place of r²SCAN's exchange and correlation they would lie 13.1 eV apart, so screening takes back 9.8 eV. The quasiparticles' weights Z are 0.77 at the top and 0.74 at the bottom.", "Convergence: 64 k-points, with the screening and the empty bands cut off at 100 eV, give an unconverged 3.40 eV between the final edge states. Extrapolating the mesh, from 32 and 64 points, changes that by −0.01 eV. The DFT code's own correction for the incomplete basis, taken from two further runs on that finer mesh, one without it and one with it and with the program's own choice of bands and screening cutoff, changes those states' separation by −0.04 eV. The numerical error is about ±0.25 eV, mostly from the basis. That error's share from the basis isn't measured for this crystal, but is taken as 40% of the correction, and at least 0.25 eV.", "The compact d levels of Ti converge very slowly with the basis in GW, so where they form a band edge, the gap rests on the DFT code's correction for that basis, and may be off by a few tenths of an eV. But its accuracy isn't established for Ti, where the error may be larger. Spin–orbit coupling narrows r²SCAN's gap by 0.02 eV, and with its effect on each edge G₀W₀ would give about 3.33 eV."], "on_the_method": {"caveats": ["The compact d levels of Ti converge very slowly with the basis in GW, so where they form a band edge, the gap rests on the DFT code's correction for that basis, and may be off by a few tenths of an eV. But its accuracy isn't established for Ti, where the error may be larger.", "The numerical error is about ±0.25 eV, mostly from the basis. That error's share from the basis isn't measured for this crystal, but is taken as 40% of the correction, and at least 0.25 eV."], "uncertainty_of_the_calculation": {"band gap": "0.25 eV"}}}, "run_times": {"this_calculation": ["G₀W₀@r²SCAN quasiparticle energies with their ground state, 2 runs (5 atoms, 172 bands, 100 eV screening cutoff): 9 s (32 k-points) and 15 s (64 k-points) on 4 vCPUs (Intel Xeon).", "G₀W₀@r²SCAN quasiparticle energies without the basis correction, with their ground state (5 atoms, 64 k-points, 172 bands, 100 eV screening cutoff): 47 s on 4 vCPUs (Intel Xeon).", "G₀W₀@r²SCAN quasiparticle energies with the basis correction, with their ground state (5 atoms, 64 k-points, 132 bands, 101 eV screening cutoff): 16 s on 4 vCPUs (Intel Xeon).", "r²SCAN single point with band energies, 2 runs (5 atoms, 150 k-points): 3 s (bands at 5 k-points) and 5 s (bands at 2 k-points) on 4 vCPUs.", "r²SCAN+SOC single point with band energies (5 atoms, 150 k-points, with a search for the band edges over many further k-points): 13 s on 4 vCPUs (AMD EPYC).", "Together these used 7.2 vCPU-minutes."]}}